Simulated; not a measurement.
{"formula": "TlCaCrCl6", "space_group": "P-31c", "property": "altermagnetism and spin splitting", "method": {"name": "r²SCAN+U+rVV10 (U = 1 eV on Cr)", "program": "dft", "known_error": "Its classing of a given order agreed with a second analysis for all 137 antiferromagnets in our tests, so it is as sure as the calculated order and structure."}, "notes": ["These values belong to the calculated collinear order, which may well not be the real one, and another order would have others.", "The values leave out spin–orbit coupling.", "The remaining notes are on the crystal's structure and ground state.", "In our tests on five chlorides and bromides, the gap in r²SCAN with a U was up to 1.5 eV too narrow.", "r²SCAN+U+rVV10 can choose the wrong magnetic order, or give one to a crystal that really has none."], "caution": "The crystal's structure or ground state is in some doubt; see the notes after the results.", "structure": {"cell": {"a": 6.702, "c": 13.169}, "sites": [["Tl", "2b", 0, 0, 0], ["Ca", "2c", "1/3", "2/3", 0.25], ["Cr", "2d", "2/3", "1/3", 0.25], ["Cl", "12i", 0.0398, 0.3892, 0.6443]], "relaxed_in": "r²SCAN+U+rVV10 (U = 1 eV on Cr)", "starting_structure": "a calculated one from the Alexandria database"}, "values": {"is_altermagnet": false, "largest_spin_moment_within_a_sphere_μB": 2.75}, "ground_state": {"method": "r²SCAN+U+rVV10", "program": "dft", "energy_above_hull_meV_per_atom": 49, "magnetic_order": "antiferromagnetic", "kind_of_order_is_decided_in_this_method": false}, "notes_on_the_results": {"notes": ["In the calculated order, spins are opposed in 2/3 of the Cr–Cr pairs at 6.70 Å and in 2/3 at 7.64 Å. The real crystal's pattern can be another.", "It isn't an altermagnet, since a translation takes one spin's atoms to the other's, which makes the two spins' bands the same at every k-point. None of the orders that were searched is one.", "The remaining notes are on the crystal's structure and ground state.", "The magnetic order is undecided, since the lowest states are too close to rank with confidence."]}}